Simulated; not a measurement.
{"formula": "HgNF", "space_group": "P2_1/c", "property": "band gap", "method": {"name": "HSE06, without phonons or spin–orbit coupling, but for the values that name the coupling", "program": "dft", "known_error": "In our tests on 150 semiconductors to which it gave 1 to 4 eV, HSE06 missed the measured gap by 0.3 eV on average, and was up to about 1 eV too narrow in ionic ones."}, "notes": ["HSE06's band edges were sought on its k-mesh, at points where the ground state's bands lie at or near their edges, and where its own levels pointed to a narrower gap. So a place that symmetry doesn't fix is usually taken from those bands, and is only rough.", "The change that spin–orbit coupling makes to the gap is from HSE06 made self-consistent with it.", "Coordinates of k are in the reciprocal axes of the conventional cell."], "values": {"band_gap_eV": 2.97, "gap_type": "indirect", "valence_top_at": "near k = (0.04, 0.46, 0.03)", "conduction_bottom_at": "Γ", "least_direct_gap_eV": 3.49, "least_direct_gap_at": "zone-boundary point k = (0, 0.5, 0.5)", "band_gap_with_spin_orbit_eV": 2.97, "least_direct_gap_with_spin_orbit_eV": 3.45}, "structure": {"cell": {"a": 6.725, "b": 3.563, "c": 10.895, "beta": 114.21}, "sites": [["Hg", "4e", 0.054, 0.1686, 0.1118], ["N", "4e", 0.4587, -0.0225, 0.5334], ["F", "4e", 0.1794, 0.5787, 0.268]], "relaxed_in": "r²SCAN+rVV10", "starting_structure": "a calculated one from the Alexandria database"}, "ground_state": {"method": "r²SCAN+rVV10", "program": "dft", "energy_above_hull_meV_per_atom": 101, "band_gap_eV": 2.33, "band_gap_with_spin_orbit_eV": 2.32, "magnetic_order": "none"}, "run_times": {"this_property": ["HSE06 single point with band energies, 2 runs (12 atoms): 12 s (18 k-points, bands at 1 k-point) and 18 s (50 k-points, bands at 6 k-points) on 16 vCPUs (Intel Xeon).", "HSE06+SOC single point with band energies (12 atoms, 18 k-points, bands at 1 k-point): 88 s on 16 vCPUs (Intel Xeon).", "Together these used 31 vCPU-minutes."]}}